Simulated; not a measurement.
{"formula": "C6H12ClCuNO5", "space_group": "Cc", "property": "surface energy and band edges", "of": {"face": "(1 3 -1)", "terminations": ["H (out of OH), with H (out of O2H3) at 0.46 Å, O (out of OH) at 0.96 Å, H at 1.07 Å, C at 1.18 Å, H at 1.32 Å, HCl (out of C2H2Cl) at 1.50 Å, O at 1.75 Å, half a plane of H at 1.87 Å, H at 2.02 Å, half a plane of H at 2.18 Å, C3OH2Cl (out of C3O2H2Cl) at 2.54 Å and CuCH at 2.97 Å beneath it as cut", "O (out of C3O2H2Cl), with half a plane of H at 0.28 Å, half a plane of H at 0.65 Å, C2H (out of C2H2Cl) at 0.99 Å, H (out of OH) at 1.55 Å, C at 1.96 Å, O2H2 (out of O2H3) at 2.18 Å, NH3 at 2.33 Å, O (out of OH) at 2.50 Å and CH at 2.60 Å beneath it as cut"]}, "method": {"name": "r²SCAN+rVV10 on a slab", "program": "dft"}, "notes": ["The cut isn't flat, but goes round some atoms.", "The slab's two sides differ, so its energy and stress are their means, and any pair of numbers is in the order of the terminations.", "The slab is bare and stoichiometric. A learned potential (PET-OMat) chose its cut.", "The remaining notes are on the crystal's structure and ground state.", "r²SCAN binds monovalent Cu in oxides too weakly against divalent Cu and the metal, by about 0.1 eV for each Cu atom in our test against measurement. So it makes Cu₂O unstable against CuO and Cu, though the real one is stable. r²SCAN binds monovalent Cu in halides too weakly against divalent Cu and the metal, by 0.3 to 0.5 eV for each Cu atom in our tests against measurement. So it makes the real CuCl, CuBr and CuI unstable, and halides with less Cu too stable.", "Without a U, the gap in r²SCAN+rVV10 of a compound with moments on an open d shell can be several times too narrow.", "r²SCAN+rVV10 can choose the wrong magnetic order, or give one to a crystal that really has none."], "caution": "Some of these results are doubtful; see the notes after them.", "values": {"mean_surface_energy_J_per_m2": null, "ionisation_energy_eV": null, "electron_affinity_eV": null}, "structure": {"cell": {"a": 7.863, "b": 19.815, "c": 5.994, "beta": 109.52}, "sites": [["N", "4a", 0.0002, 0.116, -0.0005], ["H", "4a", 0.0062, 0.0771, 0.1142], ["H", "4a", 0.0468, 0.2309, 0.5459], ["H", "4a", 0.1638, 0.2454, 0.9618], ["H", "4a", 0.1844, 0.0745, 0.5814], ["H", "4a", 0.2342, 0.1966, 0.332], ["H", "4a", 0.2841, 0.0348, 0.0559], ["H", "4a", 0.3045, 0.2033, 0.8303], ["H", "4a", 0.3672, 0.3359, 0.7116], ["H", "4a", 0.3968, 0.0891, 0.9155], ["H", "4a", 0.4471, 0.0992, 0.5287], ["H", "4a", 0.4326, 0.1721, 0.2732], ["H", "4a", 0.4355, 0.2813, 0.5272], ["Cu", "4a", 0.3871, 0.4231, 0.1759], ["C", "4a", 0.1769, 0.1998, 0.8641], ["C", "4a", 0.1859, 0.1372, 0.0174], ["C", "4a", 0.1949, 0.3353, 0.3533], ["C", "4a", 0.2663, 0.0764, 0.9317], ["C", "4a", 0.2996, 0.1551, 0.2715], ["C", "4a", 0.3811, 0.3313, 0.5373], ["O", "4a", 0.0299, 0.1947, 0.6481], ["O", "4a", 0.0756, 0.2963, 0.3669], ["O", "4a", 0.1445, 0.0535, 0.706], ["O", "4a", 0.1686, 0.3789, 0.1867], ["O", "4a", 0.32, 0.0985, 0.4245], ["Cl", "4a", 0.2752, 0.4585, 0.8034]], "relaxed_in": "r²SCAN+rVV10", "starting_structure": "a measured one from the Crystallography Open Database", "slab": {"atoms": 260, "thickness_A": 21.0, "surface_cell": {"a": 8.14, "b": 12.86, "gamma": 88.4}}}, "ground_state": {"method": "r²SCAN+rVV10", "program": "dft", "energy_above_hull_meV_per_atom": 194, "magnetic_order": "ferromagnetic", "kind_of_order_is_decided_in_this_method": false}, "notes_on_the_results": {"notes": ["As cut, the slab has an electric field inside, from a polar cut or from charge that passes between its sides, and it wasn't relaxed. Another termination of this face needn't have one. Such a field tilts a slab's levels, and makes its energy depend on its thickness. So its figures are unreliable, and none is given as a value.", "The cut breaks 1.0 Cu–Cl (2.70 Å) bonds per nm², besides 3.8 H···O (1.71 to 1.74 Å) and 1.9 H···Cl (2.54 Å) hydrogen bonds, for the two new faces together.", "The remaining notes are on the crystal's structure and ground state.", "The magnetic order is undecided, since the lowest states are too close to rank with confidence."], "on_the_method": {"known_error": "None applies, since it gives no value."}}, "run_times": {"this_property": ["The learned potential PET-OMat, first guess at the structure, which DFT may not use (52 atoms): 32 s on 4 vCPUs (AMD EPYC).", "The learned potential PET-OMat, screening and relaxations of candidate slabs, 4 runs: from 11 s (at most 96 atoms) to 11 min (at most 200 atoms, 12 faces) on 16 vCPUs (AMD EPYC), summing to 17 min.", "r²SCAN+rVV10 relaxation in a fixed cell, 2 runs (9 k-points, spin-polarised, cell with vacuum): 9.0 min (156 atoms, 3 steps) and 11 min (104 atoms, 9 steps) on 16 vCPUs (AMD EPYC).", "r²SCAN+rVV10 single point, 7 runs (spin-polarised): from 71 s (104 atoms, 6 k-points, cell with vacuum) to 61 min (260 atoms, 6 k-points, cell with vacuum) on 16 vCPUs, summing to 89 min.", "r²SCAN+rVV10 single point (260 atoms, 35 k-points, spin-polarised, cell with vacuum): 90 min on 32 vCPUs (AMD EPYC).", "r²SCAN+rVV10 single point with band energies, 2 runs (spin-polarised): 53 s (52 atoms, 24 k-points, bands at 1 k-point) and 14 min (156 atoms, 12 k-points, bands at 29 k-points, cell with vacuum) on 16 vCPUs.", "HSE06 single point with band energies (52 atoms, 24 k-points, bands at 3 k-points, spin-polarised): 9.5 min on 16 vCPUs (Intel Xeon).", "HSE06 single point (104 atoms, 6 k-points, spin-polarised, cell with vacuum): 51 min on 16 vCPUs (Intel Xeon).", "Together these used 101 vCPU-hours.", "These runs were for 2 cuts of its faces together."]}}